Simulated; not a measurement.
{"formula": "Cs2MoSCl5", "space_group": "I4mm", "property": "orbital make-up of the electronic states", "method": {"name": "r²SCAN+U+rVV10 (U = 2.7 eV on Mo), with Löwdin's projections of the states", "program": "our DFT code", "known_error": "In our tests on eleven compounds of Cr to Ni, VASP's U, which acts on other orbitals than our DFT code's, gave the d states 1 to 9 points more of the valence edge, in one made the lowest empty state another band's, and moved the d states' centre up by up to 0.4 eV and the anion's p down by up to 0.6 in the five where those were compared, while another choice of orbitals often changes a share by 10 to 60% of itself."}, "notes": ["Our DFT code projects the states on free atoms' orbitals, made orthogonal by Löwdin's method, and our own script averages over energy, so counts and shares are approximate.", "A shell's centre is the mean energy of the middle 80% of its filled states, over all its element's atoms, and its marks are the means around their 10% and 90% points. Its count includes its share of the bonds, so a formally empty shell has one too.", "Energies are from the valence-band top, and states are counted down to −17 eV. A shell may have gaps between its marks, so its centre is a mean and needn't be a level. Weight in a distant band can pull a mark far out, and the centre too.", "The U lowers the filled states of the shell that it acts on and raises the empty ones, so these figures depend on its size.", "The shares of the highest filled and the lowest empty state are means over any states that are degenerate with them. Those within 0.3 eV can differ, since a flatter band nearby can outweigh that state.", "The rest of the states lies in shells that aren't named, such as most elements' outer s, or in no orbital, as between the atoms. Most metals' empty p shells aren't projected on, so their neighbours' counts and shares take in part of that weight.", "The empty d shell of Cs isn't projected on, so the other atoms' shares take in part of that weight.", "These states are calculated without spin–orbit coupling, which would split Cs 5p.", "The remaining notes are on the crystal's structure and ground state.", "r²SCAN+U+rVV10 can choose the wrong magnetic order, or give one to a crystal that really has none."], "caution": "The crystal's structure or ground state is in some doubt; see the notes after the results.", "structure": {"cell": {"a": 7.353, "c": 9.721}, "sites": [["Cs", "4b", 0, 0.5, 0], ["Mo", "2a", 0, 0, 0.2266], ["S", "2a", 0, 0, 0.0054], ["Cl", "2a", 0, 0, 0.4844], ["Cl", "8c", 0.2326, 0.2326, 0.25]], "relaxed_in": "r²SCAN+U+rVV10 (U = 2.7 eV on Mo)", "starting_structure": "a calculated one from the Alexandria database"}, "values": {"filled_shells": {"Cs 5p": {"electrons_per_atom": 6.0, "centre_eV": -6.19, "lower_mark_eV": -6.3, "upper_mark_eV": -5.6}, "Mo 4d": {"electrons_per_atom": 4.5, "centre_eV": null, "lower_mark_eV": null, "upper_mark_eV": -0.6}, "S 3p": {"electrons_per_atom": 4.2, "centre_eV": -1.7, "lower_mark_eV": -3.3, "upper_mark_eV": -0.5}, "Cl 3p": {"electrons_per_atom": 5.5, "centre_eV": -1.63, "lower_mark_eV": -3.4, "upper_mark_eV": -0.4}}, "shares_within_0.3_eV_of_the_valence_band_top_percent": {"Cl 3p": 75, "Mo 4d": 18, "S 3p": 6, "the rest": 2}, "shares_within_0.3_eV_of_the_conduction_band_bottom_percent": {"Mo 4d": 43, "S 3p": 42, "Cl 3p": 11, "the rest": 4}, "shares_of_the_highest_filled_state_percent": {"Cl 3p": 60, "Mo 4d": 37, "the rest": 3}, "shares_of_the_lowest_empty_state_percent": {"S 3p": 47, "Mo 4d": 40, "Cl 3p": 8, "the rest": 5}}, "ground_state": {"method": "r²SCAN+U+rVV10", "program": "our DFT code", "energy_above_hull_meV_per_atom": 121, "magnetic_order": "antiferromagnetic", "kind_of_order_is_decided_in_this_method": false}, "notes_on_the_results": {"notes": ["Part of Mo 4d lies far down, among the s bands, which pull its lower mark down to −7.7 eV, and can pull its centre too, which comes out at −2.99 eV, so neither is given as a value.", "The highest energy at which Cs 5p holds most of the states is −6.01 eV, and the next band begins 2.10 eV above that.", "The remaining notes are on the crystal's structure and ground state.", "The magnetic order is undecided, since the lowest states are too close to rank with confidence.", "The gap depends on the order: in r²SCAN+U+rVV10 and on the same k-points, another state, with a net moment of 1.0 μB per formula unit, has a gap that is 0.16 eV narrower.", "The electrons with a U may settle in several states, and this is the lowest that a search found in this cell.", "The gap in r²SCAN+U+rVV10 may be too narrow, but a U on Mo or W can also open a gap in a crystal that is really a metal."]}, "run_times": {"this_property": ["Our DFT code, r²SCAN+U+rVV10 single point with density of states (18 atoms, 48 k-points, 384-point k-mesh for the density of states, spin-polarised): 3.8 min on 16 vCPUs (Intel Xeon)."]}}